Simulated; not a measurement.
{"formula": "TiNb2Ga4", "space_group": "I4/mmm", "property": "Bader charges", "method": {"name": "r²SCAN, with Bader's analysis of the density", "program": "our DFT code", "known_error": "In our tests on over 100 crystals, our DFT code's and VASP's mean charges of an element differed by 0.01 e in the median, and by about 0.3 e at most, in perchlorates, where our DFT code's match a calculation with all the electrons."}, "notes": ["A Bader charge is not an oxidation state: in a salt it's usually smaller, and in an alloy it also counts how the atoms share the space.", "Our own script averages the atoms' charges, and gives any maximum of the density on a bond between two like atoms of a non-metal or metalloid to those atoms.", "Electrons between the atoms, as in an electride, count as an atom's unless the density has a maximum there."], "values": {"mean_charges_e": {"Ti": 1.29, "Nb": 0.66, "Ga": -0.65}, "mean_basin_volumes_Å3": {"Ti": 12.9, "Nb": 15.7, "Ga": 18.0}}, "structure": {"cell": {"a": 6.489, "c": 5.53}, "sites": [["Ti", "2a", 0, 0, 0], ["Nb", "4d", 0, 0.5, 0.25], ["Ga", "8h", 0.2991, 0.2991, 0]], "relaxed_in": "r²SCAN", "starting_structure": "a calculated one from the Alexandria database"}, "ground_state": {"method": "r²SCAN", "program": "our DFT code", "energy_above_hull_meV_per_atom": 88, "magnetic_order": "none"}, "run_times": {"this_property": ["Our DFT code, r²SCAN single point with Bader charges (7 atoms, 9×9×9 k-mesh): 18 s on 4 vCPUs (AMD EPYC)."]}}